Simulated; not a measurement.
{"formula": "Fe2RhPd2", "space_group": "C2/m", "property": "magnetic ground state among collinear orders", "method": {"name": "r²SCAN", "program": "dft", "known_error": "On metals of V to Ni other than oxides and halides in our tests, it told rightly whether a magnet has a net moment or is an antiferromagnet in 82 of 96, made strong magnets' net moments 14% too large on average, and gave moments to 13 of 22 that have no magnetic order. Its competing phases and elements may have used any of our builds. Put on one zero, their energies agreed within 0.13 meV per atom in nine of ten, but about one magnetic run in fifty ended in another state."}, "notes": ["The moments are spins alone, and a site's is that within a sphere whose radius is about 0.4 of its atom's shortest bond.", "Moments that are too large can reverse the polarisation's sign, as they do in iron.", "r²SCAN puts the magnetic metals Cr, Fe and Co too low in energy beside many of their compounds, so one that has been made can seem unstable, most of all where that element is among its competing phases.", "In our tests r²SCAN made most magnetic metals' net moments too large, a few by over half. A weak moment can be several times too large, and even a large one may not be real."], "caution": "Some of these results are doubtful; see the notes after them.", "structure": {"cell": {"a": 8.039, "b": 3.959, "c": 5.607, "beta": 129.09}, "sites": [["Fe", "4i", 0.4101, 0, 0.2118], ["Rh", "2a", 0, 0, 0], ["Pd", "4i", 0.2066, 0, 0.6224]], "relaxed_in": "r²SCAN", "starting_structure": "a calculated one from the Alexandria database"}, "values": {"magnetic_order": "ferromagnetic", "kind_of_order_is_decided_in_this_method": true, "net_moment_μB_per_formula_unit": 8.03, "magnetisation_T": 1.35, "site_moments_μB": {"Fe": 3.34, "Rh": 0.92, "Pd": 0.37}, "spin_polarisation_at_fermi_level_percent": -52, "list_of_orders": [{"order": "parallel spins", "energy_meV_per_magnetic_atom": 0}, {"order": "spins opposed in none of the Fe–Fe pairs at 2.57 Å, all at 2.93 Å and all at 3.45 Å", "energy_meV_per_magnetic_atom": 94}, {"order": "spins opposed in none of the Fe–Fe pairs at 2.57 Å, none at 2.93 Å and all at 3.45 Å", "energy_meV_per_magnetic_atom": 112}, {"order": "spins opposed in none of the Fe–Fe pairs at 2.57 Å, half at 2.93 Å and none at 3.45 Å", "energy_meV_per_magnetic_atom": 115}, {"order": "spins opposed in all of the Fe–Fe pairs at 2.57 Å, half at 2.93 Å and none at 3.45 Å", "energy_meV_per_magnetic_atom": 149}]}, "ground_state": {"method": "r²SCAN", "program": "dft", "energy_above_hull_meV_per_atom": 87}, "notes_on_the_results": {"notes": ["By their coarse meshes of k-points, the list's energies can be several meV off.", "The polarisation is averaged over about 0.1 eV, and is negative since it favours the minority spin.", "This is the lowest state found from 15 collinear starts. The list's distances and energies, per Fe, are from rougher runs with fewer k-points, on the structure relaxed from parallel spins. With the two compared states relaxed and with the full k-points, the best other state lies 85 meV per Fe higher. The list leaves out further states, from +133 up.", "The ground state leaves out spin–orbit coupling, which is strong on Rh, and can change or remove the moments, and with them the order and any gap."]}}